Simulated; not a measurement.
{"formula": "Ti3GaC", "space_group": "Cmcm", "property": "orbital make-up of the electronic states", "method": {"name": "r²SCAN, with Löwdin's projections of the states", "program": "our DFT code", "known_error": "In our tests on 61 crystals, our DFT code and VASP agreed within 0.05 eV on a centre and 1 point on a share nine times in ten, but another choice of orbitals often changes a share by 10 to 60% of itself, and typically moves a centre by 0.1 eV, or by 0.3 for an early metal's d and 0.7 for a metal's p."}, "notes": ["Our DFT code projects the states on free atoms' orbitals, made orthogonal by Löwdin's method, and our own script averages over energy, so counts and shares are approximate.", "A shell's centre is the mean energy of the middle 80% of its filled states, over all its element's atoms, and its marks are the means around their 10% and 90% points. Its count includes its share of the bonds, so a formally empty shell has one too.", "Energies are from the Fermi level, and states are counted down to −17 eV. A shell may have gaps between its marks, so its centre is a mean and needn't be a level. Weight in a distant band can pull a mark far out, and the centre too.", "Densities of states are of both spins, and are converged to about 5%, except beside narrow peaks and in dips. Those at the Fermi level are averaged over about 0.1 eV, so beside a steep edge they take in its tail.", "The rest of the states lies in shells that aren't named, such as most elements' outer s, or in no orbital, as between the atoms. Most metals' empty p shells aren't projected on, so their neighbours' counts and shares take in part of that weight."], "structure": {"cell": {"a": 3.132, "b": 10.676, "c": 8.406}, "sites": [["Ti", "4c", 0, 0.0394, 0.25], ["Ti", "8f", 0, 0.3723, 0.0406], ["Ga", "4c", 0, 0.7489, 0.25], ["C", "4a", 0, 0, 0]], "relaxed_in": "r²SCAN", "starting_structure": "a calculated one from the Open Quantum Materials Database"}, "values": {"filled_shells": {"Ti 3d": {"electrons_per_atom": 2.8, "centre_eV": -1.87, "lower_mark_eV": -5.5, "upper_mark_eV": -0.3}, "Ga 4s": {"electrons_per_atom": 1.2, "centre_eV": -6.64, "lower_mark_eV": -7.9, "upper_mark_eV": -3.6}, "Ga 4p": {"electrons_per_atom": 2.6, "centre_eV": -2.24, "lower_mark_eV": -5.3, "upper_mark_eV": -1.0}, "C 2p": {"electrons_per_atom": 3.4, "centre_eV": -3.49, "lower_mark_eV": -4.7, "upper_mark_eV": -2.1}}, "states_at_the_fermi_level_per_eV_per_atom": 0.63, "mean_states_per_eV_per_atom_in_ranges_from_the_fermi_level": {"−1.5 to 0 eV": 0.7, "−0.3 to 0 eV": 0.62, "0 to 0.3 eV": 0.6, "0 to 1.5 eV": 0.65}, "shares_at_the_fermi_level_percent": {"Ti 3d": 89, "Ga 4p": 5, "C 2p": 2, "the rest": 4}, "states_at_the_fermi_level_per_eV_per_atom_of_its_element": {"Ti 3d": 0.93, "Ga 4s": 0.012, "Ga 4p": 0.15, "C 2p": 0.047}}, "ground_state": {"method": "r²SCAN", "program": "our DFT code", "energy_above_hull_meV_per_atom": 0, "magnetic_order": "none"}, "notes_on_the_results": {"notes": ["Within 1.5 eV of the Fermi level the density of states, per eV and atom and averaged over about 0.1 eV, is highest (0.90) at −0.85 eV. Within 1.5 eV of the Fermi level it is lowest (0.54) at −0.65 eV."]}, "run_times": {"this_property": ["Our DFT code, r²SCAN single point with density of states (10 atoms, 720 k-points, 3,872-point k-mesh for the density of states): 33 s on 16 vCPUs (AMD EPYC)."]}}